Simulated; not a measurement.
{"formula": "Mg3TeSe2", "space_group": "Cc", "property": "point defect", "of": {"defect": "F on Se's site", "site": ["Se", "4a", 0.3928, 0.2544, 0.6339]}, "method": {"name": "HSE06 supercell at one k-point, with the atoms held where r²SCAN+rVV10 left them after a search in PBEsol, and corrected for its size", "program": "VASP 6.6.1, with our DFT code for the band gap and the permittivities, and pydefect 0.10.1 for the correction", "known_error": "Twenty donors' levels were 0.13 eV from measured ones on average, but the eight deeper than 0.1 eV were 0.3 off and the worst 1.2."}, "notes": ["Charges from +1 to −3 were calculated, in a supercell of 48 atoms whose images lie 11.4 Å apart. There, at one mean-value k-point, away from Γ, VASP relaxed 20 defect structures with PBEsol, and then, with r²SCAN+rVV10, the best at each charge that the defect held. A relaxation stops, often at its first step in the second functional, once it is predicted to gain under 4 meV more in the first or 8 meV in the second, and that gain is counted. One that runs out of steps may have up to 50 meV left. The size correction (after Kumagai and Oba) uses a static permittivity of 6.9 to 7.0 by axis. Of two sites it is on the one that is lowest at a charge of +1, by 0.03 eV in PBEsol. Its other charges were started only there, and on another site its levels may differ.", "The remaining notes are on the crystal's structure and ground state.", "The gap in r²SCAN+rVV10 is typically 20 to 30% too narrow, by our tests.", "With spin–orbit coupling a gap in r²SCAN+rVV10 is usually too narrow, so it needn't be nearer the real one than the gap without."], "caution": "Some of these results are doubtful; see the notes after them.", "values": {"host_band_gap_eV": 3.24, "stable_charges": [1, 0, -1], "transition_levels": [{"charges": "+1/0", "above_valence_band_eV": 2.59, "below_conduction_band_eV": 0.66}, {"charges": "0/-1", "above_valence_band_eV": 2.63, "below_conduction_band_eV": 0.62}]}, "structure": {"cell": {"a": 7.461, "b": 12.939, "c": 7.452, "beta": 109.3}, "sites": [["Mg", "4a", 0, 0.0824, 0], ["Mg", "4a", 0.0262, 0.239, 0.5018], ["Mg", "4a", 0.031, 0.4057, 0.0222], ["Te", "4a", 0.3934, 0.086, 0.1308], ["Se", "4a", 0.3928, 0.2544, 0.6339], ["Se", "4a", 0.3947, 0.4175, 0.1332]], "relaxed_in": "r²SCAN+rVV10", "starting_structure": "a calculated one from the Alexandria database"}, "ground_state": {"method": "r²SCAN+rVV10", "program": "our DFT code", "energy_above_hull_meV_per_atom": 27, "magnetic_order": "none"}, "notes_on_the_results": {"notes": ["VASP then ran HSE06 on three of the defect's structures and on the perfect cell, with the atoms held. Those are the states that were stable in r²SCAN or might become so, and the hybrid hasn't tested any other charge. The valence-band top is the perfect cell's highest level, moved by r²SCAN's step from its k-point to the true top, and the gap of 3.2 eV is HSE06's by our DFT code. These values leave out spin–orbit coupling, which narrows the ground state's gap by 0.13 eV.", "As the Fermi level rises through the gap, the defect's charge goes from +1 to 0, then −1. (+1/0) lies 2.59 eV above the valence-band top and 0.66 eV below the conduction-band bottom. (0/−1) lies 2.63 eV above the valence-band top and 0.62 eV below the conduction-band bottom.", "Counting from the valence-band top, the study from r²SCAN+rVV10's energies, in the same gap, has (+1/0) at 2.43 eV; (0/−1) at 2.59 eV.", "At a charge of +1, it has 2 Mg at 1.92 Å, where Se had 4 Mg at 2.58 Å (of which 2 Mg are now 3.79 to 4.14 Å away), and lies 0.9 Å off the site, and one Mg atom has moved 0.9 Å away from the defect's site. At a charge of 0, with one unpaired electron and 41% of the atoms' spin on two Mg, it has 2 Mg at 1.92 Å, where Se had 4 Mg at 2.58 Å (of which 2 Mg are now 3.17 to 3.44 Å away), and lies 1.1 Å off the site. At a charge of −1, it has 3 Mg at 1.98 to 2.10 Å, where Se had 4 Mg at 2.58 Å (of which 2 Mg are now 3.94 to 4.30 Å away), and lies 2.4 Å off the site.", "At a charge of −1 it has moved so far that it is really an interstitial beside a vacancy. Only the nearest neighbours are listed, so longer bonds may be left out.", "The charge 0 is stable by only 0.02 eV, which is within this method's error, so it may not be stable at all. HSE06 often makes so wide a gap too narrow, by a few tenths of an eV or, in the widest, by over 2 eV, so levels may lie further from one edge or both than is given, and one just inside the true gap may be missed."]}, "run_times": {"this_property": ["Our DFT code, r²SCAN single point, 2 runs (12 atoms): 14 s (3×3×3 k-mesh) and 37 s (5×5×5 k-mesh) on 4 vCPUs (AMD EPYC).", "Our DFT code, r²SCAN single point with band energies (12 atoms, 3×3×3 k-mesh, bands at 77 k-points): 17 s on 16 vCPUs (AMD EPYC).", "Our DFT code, r²SCAN single point with band energies, 2 runs (12 atoms): 19 s (3×3×3 k-mesh, bands at 10 k-points) and 27 s (4×4×4 k-mesh, bands at 4 k-points) on 4 vCPUs (AMD EPYC).", "Our DFT code, HSE06 single point with band energies (12 atoms, 3×3×3 k-mesh, bands at 2 k-points): 2.1 min on 16 vCPUs (AMD EPYC).", "Our DFT code, r²SCAN DFPT Γ-point phonons, permittivity and Born charges with their ground state (12 atoms, 3×3×3 k-mesh, further k-points of its own for the field's response): 74 s on 16 vCPUs (AMD EPYC).", "pydefect, finite-size charge corrections, 23 runs: 2 to 3 s each on 4 vCPUs (AMD EPYC), summing to 60 s.", "Its runs, timed or not, include those on the perfect crystal, and the semilocal search for the defect's structures."]}}